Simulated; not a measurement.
{"formula": "AgBiOSe", "space_group": "P4/nmm", "property": "effective masses", "method": {"name": "r²SCAN without spin–orbit coupling or phonons, as the bare bands' conductivity masses, averaged over each edge's carriers at 300 K", "program": "The DFT code and BoltzTraP2 26.3.1", "known_error": "Without spin–orbit coupling, masses in compounds of Tl, Pb, Bi, Po or At can be far off, and in our tests on two lead chalcogenides were about four times the measured ones or more."}, "notes": ["A carrier's mass is the harmonic mean over directions.", "The distance to the next band is the least at one k-point, among the states within 0.1 eV of the edge.", "Spin–orbit coupling on its heavy atoms can change the masses markedly.", "Coordinates of k are in the reciprocal axes of the conventional cell.", "The remaining notes are on the crystal's structure and ground state.", "The ground state's two gaps alone don't show whether spin–orbit coupling has inverted the bands.", "r²SCAN puts Cu's and Ag's filled d levels too high, so such a compound's gap is typically 0.6 to 1.1 eV too narrow, and can close.", "With spin–orbit coupling a gap in r²SCAN is usually too narrow, unless the bands are inverted, so it needn't be nearer the real one than the gap without."], "values": {"electron_mass_mₑ": 0.21, "electron_masses_by_direction_mₑ": {"in the ab plane": 0.18, "along c": 0.37}, "electron_density_of_states_mass_mₑ": 0.21, "effective_density_of_conduction_states_at_300_K_per_cm3": 2.4e+18, "conduction_bottom_at": "Z", "distance_to_the_next_conduction_band_eV": 0.3, "hole_mass_mₑ": 0.58, "hole_masses_by_direction_mₑ": {"in the ab plane": 0.48, "along c": 1.0}, "hole_density_of_states_mass_mₑ": 2.1, "effective_density_of_valence_states_at_300_K_per_cm3": 7.6e+19, "valence_top_at": "near k = (0.18, 0.18, 0)", "distance_to_the_next_valence_band_eV": 0.44}, "structure": {"origin_choice": 2, "cell": {"a": 3.992, "c": 9.575}, "sites": [["Ag", "2a", 0.75, 0.25, 0], ["Bi", "2c", 0.25, 0.25, 0.3716], ["O", "2b", 0.75, 0.25, 0.5], ["Se", "2c", 0.25, 0.25, 0.7982]], "relaxed_in": "r²SCAN", "starting_structure": "a calculated one, made by putting other elements into a structure from the Materials Project or the Crystallography Open Database and relaxing it with the learned potential PET-OMat"}, "ground_state": {"method": "r²SCAN", "program": "dft", "energy_above_hull_meV_per_atom": 0, "magnetic_order": "none"}, "run_times": {"this_property": ["r²SCAN single point with band energies, 2 runs (8 atoms, 144 k-points): 9 s (bands at 1 k-point) and 10 s (bands at 50 k-points) on 4 vCPUs (AMD EPYC).", "r²SCAN single point with band energies, 5 runs (8 atoms, 144 k-points): from 9 s (bands at 208 k-points) to 13 s (bands at 252 k-points) on 16 vCPUs (AMD EPYC), summing to 53 s.", "BoltzTraP2, band interpolation and Boltzmann transport (8 atoms, 4 bands, 724 irreducible k-points): 27 s on 4 vCPUs (AMD EPYC).", "Together these used 17 vCPU-minutes."]}}